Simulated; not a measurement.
{"formula": "MgIn", "space_group": "P4/mmm", "property": "surface energy and work function", "of": {"face": "(1 0 0)", "termination": "half a plane of Mg, with In at 1.61 Å beneath it as cut"}, "method": {"name": "r²SCAN on a slab", "program": "dft", "known_error": "In our r²SCAN tests, work functions were 0.2 eV too low on average and up to 0.7 (37 faces of 16 crystals), and five elements' mean surface energies within 21% of measurement; compounds' are untested."}, "notes": ["The surface stress is rough: in our test on one face of a metal, it went from 0.8 to 1.9 N/m with the mesh and the thickness.", "The cut leaves half of one plane on each side, and a face that ends in a whole plane can have very different values.", "The cut breaks 28.4 Mg–In (3.16 Å), 7.1 In–In (3.22 Å) and 7.1 Mg–Mg (3.22 Å) bonds per nm², for the two new faces together.", "The slab is bare and stoichiometric. A learned potential (PET-OMat) chose its cut and starting positions, from which r²SCAN relaxed it. A reconstruction may have been missed, and no other thickness was tried."], "values": {"surface_energy_J_per_m2": 0.65, "work_function_eV": 3.69, "tensile_surface_stress_averaged_over_directions_N_per_m": 0.6, "outer_atoms_move_out_from_slab_middle_A": {"Mg": -0.22}}, "structure": {"cell": {"a": 3.218, "c": 4.38}, "sites": [["Mg", "1a", 0, 0, 0], ["In", "1d", 0.5, 0.5, 0.5]], "relaxed_in": "r²SCAN", "starting_structure": "a measured one from the Crystallography Open Database", "slab": {"atoms": 20, "thickness_A": 16.1, "surface_cell": {"a": 3.22, "b": 8.76, "gamma": 90.0}}}, "ground_state": {"method": "r²SCAN", "program": "dft", "energy_above_hull_meV_per_atom": 0, "magnetic_order": "none"}, "notes_on_the_results": {"notes": ["Another cut of this face gives 0.69 J/m², as the mean of its two sides.", "Another cut of this face gives 0.63 J/m²."]}, "run_times": {"this_property": ["The learned potential PET-OMat, first guess at the structure, which DFT may not use (2 atoms): 7 s on 4 vCPUs (Intel Xeon).", "The learned potential PET-OMat, screening and relaxations of candidate slabs, 3 runs (at most 112 atoms): from 12 s (1 face) to 42 s (12 faces) on 16 vCPUs (Intel Xeon), summing to 68 s.", "r²SCAN relaxation in a fixed cell, 5 runs (cell with vacuum): from 11 s (12 atoms, 84 k-points, 4 steps) to 22 s (20 atoms, 60 k-points, 5 steps) on 16 vCPUs (AMD EPYC), summing to 85 s.", "r²SCAN relaxation in a fixed cell (8 atoms, 144 k-points, cell with vacuum, 4 steps): 24 s on 4 vCPUs (AMD EPYC).", "r²SCAN single point, 4 runs (cell with vacuum): from 11 s (12 atoms, 170 k-points) to 26 s (20 atoms, 119 k-points) on 16 vCPUs (AMD EPYC), summing to 73 s.", "r²SCAN single point, 7 runs: from 8 s (2 atoms, 4,335 k-points) to 44 s (10 atoms, 221 k-points, cell with vacuum) on 4 vCPUs (AMD EPYC), summing to 2.6 min.", "Together these used 73 vCPU-minutes.", "These runs were for 6 cuts of its faces together."]}}